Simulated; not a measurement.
{"material": "amorphous Al₀.₉Si₀.₁O₁.₃₃N₀.₁₅ on 4H-SiC", "family": "amorphous insulators on GaN and silicon carbide", "design": {"channel": "4H-SiC", "host": "Al", "guest": "Si", "share": 0.1, "nitrogen": 0.1}, "what": "one periodic stack of amorphous Al₀.₉Si₀.₁O₁.₃₃N₀.₁₅ and 4H-SiC(0001), with two interfaces", "formula": "Al42C120H24N8O73Si125", "method": "Quenched from the melt with the learned potential PET-MAD, and partly relaxed in r²SCAN with the channel's inner planes held. The barriers use this stack's line-up, HSE06 edges for the channel, and dielectric-dependent PBE0 edges for the vibrating glass. The channel is two mirrored halves, whose backs are capped with hydrogen and face each other across a gap.", "check_against_measurements": {"summary": "Barriers for holes were compared with 18 photoemission values from three groups, mostly of simple oxides on GaN. A change of insulator within one group's values was 0.63 eV off, against 1.03 eV for predicting no change, but among the metal oxides alone it was hardly better than predicting no change. Barriers for electrons failed the same check (1.6 eV off, no better than no change), and oxynitrides, the interface's own dipole and the other properties are unchecked.", "properties": {"barrier for holes": {"bar": "missed, with an error in a change of 0.63 eV, where 0.5 was allowed and predicting no change gives 1.03", "least_change_taken_as_resolved": "0.65 eV"}}, "failed": {"barrier for electrons": "an error in a change of 1.63 eV, against a bar of 0.50 and 1.60 for predicting no change"}}, "caveats": ["The hybrid's gaps of these glasses can miss those of real films by about 2 eV either way. Silica's is 9.9 eV against a measured 8.9 (Afanas'ev and Stesmans, 2000), and MgO's barriers on GaN are 2.3 eV for holes and 0.1 for electrons, against a measured 1.2 and 2.8 (Supardan and colleagues, 2019)."], "caution": "Some of these results are doubtful; see the notes after them.", "against_photoemission": "This very pair wasn't compared. In the check's Al₂O₃ on 4H-SiC, the insulator's conduction edge over the channel's valence edge is 0.82 eV below one group's measured value, and the barrier for holes is 0.71 eV above one group's measured value. Nitrogen moves the valence edge, and this design may miss by another amount.", "quench_ps": 13.8, "barriers_ev": {"electrons": 1.188, "holes": 2.261}, "r2scan_gap_at_one_k_point_ev": 2.895, "largest_force_left_ev_angstrom": 0.099, "structure_from_learned_potential": {"lattice_angstrom": [[9.228, 5.328, 0.0], [-9.228, 5.328, 0.0], [0.0, 0.0, 45.031]], "sites_fractional": [["Si", 0.9999, 0.5, 0.608], ["Si", 0.1681, 0.8349, 0.6086], ["Si", 0.0074, 0.0047, 0.6105], ["Si", 0.1651, 0.3358, 0.6079], ["Si", 0.3327, 0.6676, 0.6083], ["Si", 0.3334, 0.1666, 0.6072], ["Si", 0.4994, 0.5014, 0.6092], ["Si", 0.6637, 0.8333, 0.6103], ["Si", 0.4985, 0.9959, 0.607], ["Si", 0.665, 0.3364, 0.6094], ["Si", 0.837, 0.6714, 0.6084], ["Si", 0.8345, 0.1691, 0.6088], ["C", 0.1655, 0.6681, 0.5949], ["C", 0.3335, 0.0004, 0.594], ["C", 0.1676, 0.1696, 0.5952], ["C", 0.3322, 0.5002, 0.5948], ["C", 0.5005, 0.8323, 0.5934], ["C", 0.4985, 0.3341, 0.5945], ["C", 0.6672, 0.6682, 0.5955], ["C", 0.8364, 0.0007, 0.5972], ["C", 0.6667, 0.1673, 0.5956], ["C", 0.8337, 0.5015, 0.595], ["C", 0.0045, 0.8393, 0.5947], ["C", 0.9994, 0.3338, 0.5934], ["Si", 0.1662, 0.6671, 0.5527], ["Si", 0.3332, 0.9998, 0.5523], ["Si", 0.1664, 0.1669, 0.5526], ["Si", 0.3332, 0.5, 0.5528], ["Si", 0.5002, 0.8328, 0.5523], ["Si", 0.4998, 0.3336, 0.5527], ["Si", 0.6664, 0.667, 0.5533], ["Si", 0.834, 0.9997, 0.5536], ["Si", 0.6669, 0.167, 0.5531], ["Si", 0.8332, 0.5001, 0.5529], ["Si", 0.0008, 0.8348, 0.5528], ["Si", 0.9998, 0.3334, 0.5522], ["C", 0.1667, 0.5, 0.5388], ["C", 0.3333, 0.8333, 0.5388], ["C", 0.1667, 1.0, 0.5388], ["C", 0.3333, 0.3333, 0.5388], ["C", 0.5, 0.6667, 0.5388], ["C", 0.5, 0.1667, 0.5388], ["C", 0.6667, 0.5, 0.5388], ["C", 0.8333, 0.8333, 0.5388], ["C", 0.6667, 1.0, 0.5388], ["C", 0.8333, 0.3333, 0.5388], ["C", 0.0, 0.6667, 0.5388], ["C", 0.0, 0.1667, 0.5388], ["Si", 0.1667, 0.5, 0.4967], ["Si", 0.3333, 0.8333, 0.4967], ["Si", 0.1667, 1.0, 0.4967], ["Si", 0.3333, 0.3333, 0.4967], ["Si", 0.5, 0.6667, 0.4967], ["Si", 0.5, 0.1667, 0.4967], ["Si", 0.6667, 0.5, 0.4967], ["Si", 0.8333, 0.8333, 0.4967], ["Si", 0.6667, 1.0, 0.4967], ["Si", 0.8333, 0.3333, 0.4967], ["Si", 0.0, 0.6667, 0.4967], ["Si", 0.0, 0.1667, 0.4967], ["C", 0.1667, 0.6667, 0.4827], ["C", 0.3333, 0.0, 0.4827], ["C", 0.1667, 0.1667, 0.4827], ["C", 0.3333, 0.5, 0.4827], ["C", 0.5, 0.8333, 0.4827], ["C", 0.5, 0.3333, 0.4827], ["C", 0.6667, 0.6667, 0.4827], ["C", 0.8333, 0.0, 0.4827], ["C", 0.6667, 0.1667, 0.4827], ["C", 0.8333, 0.5, 0.4827], ["C", 0.0, 0.8333, 0.4827], ["C", 0.0, 0.3333, 0.4827], ["Si", 0.1667, 0.6667, 0.4408], ["Si", 0.3333, 0.0, 0.4408], ["Si", 0.1667, 0.1667, 0.4408], ["Si", 0.3333, 0.5, 0.4408], ["Si", 0.5, 0.8333, 0.4408], ["Si", 0.5, 0.3333, 0.4408], ["Si", 0.6667, 0.6667, 0.4408], ["Si", 0.8333, 0.0, 0.4408], ["Si", 0.6667, 0.1667, 0.4408], ["Si", 0.8333, 0.5, 0.4408], ["Si", 0.0, 0.8333, 0.4408], ["Si", 0.0, 0.3333, 0.4408], ["C", 1.0, 0.5, 0.427], ["C", 0.1667, 0.8333, 0.427], ["C", 0.0, 0.0, 0.427], ["C", 0.1667, 0.3333, 0.427], ["C", 0.3333, 0.6667, 0.427], ["C", 0.3333, 0.1667, 0.427], ["C", 0.5, 0.5, 0.427], ["C", 0.6667, 0.8333, 0.427], ["C", 0.5, 1.0, 0.427], ["C", 0.6667, 0.3333, 0.427], ["C", 0.8333, 0.6667, 0.427], ["C", 0.8333, 0.1667, 0.427], ["Si", 1.0, 0.5, 0.3849], ["Si", 0.1667, 0.8333, 0.3849], ["Si", 0.0, 0.0, 0.3849], ["Si", 0.1667, 0.3333, 0.3849], ["Si", 0.3333, 0.6667, 0.3849], ["Si", 0.3333, 0.1667, 0.3849], ["Si", 0.5, 0.5, 0.3849], ["Si", 0.6667, 0.8333, 0.3849], ["Si", 0.5, 1.0, 0.3849], ["Si", 0.6667, 0.3333, 0.3849], ["Si", 0.8333, 0.6667, 0.3849], ["Si", 0.8333, 0.1667, 0.3849], ["C", 0.1667, 0.6667, 0.3709], ["C", 0.3333, 0.0, 0.3709], ["C", 0.1667, 0.1667, 0.3709], ["C", 0.3333, 0.5, 0.3709], ["C", 0.5, 0.8333, 0.3709], ["C", 0.5, 0.3333, 0.3709], ["C", 0.6667, 0.6667, 0.3709], ["C", 0.8333, 0.0, 0.3709], ["C", 0.6667, 0.1667, 0.3709], ["C", 0.8333, 0.5, 0.3709], ["C", 0.0, 0.8333, 0.3709], ["C", 0.0, 0.3333, 0.3709], ["H", 0.1667, 0.6667, 0.3471], ["H", 0.3333, 0.0, 0.3471], ["H", 0.1667, 0.1667, 0.3471], ["H", 0.3333, 0.5, 0.3471], ["H", 0.5, 0.8333, 0.3471], ["H", 0.5, 0.3333, 0.3471], ["H", 0.6667, 0.6667, 0.3471], ["H", 0.8333, 0.0, 0.3471], ["H", 0.6667, 0.1667, 0.3471], ["H", 0.8333, 0.5, 0.3471], ["H", 0.0, 0.8333, 0.3471], ["H", 0.0, 0.3333, 0.3471], ["Si", 0.0028, 0.5102, 0.9983], ["Si", 0.1693, 0.8374, 0.0007], ["Si", 0.0061, 0.0092, 0.0011], ["Si", 0.1709, 0.3412, 0.9987], ["Si", 0.3347, 0.6706, 0.0025], ["Si", 0.3414, 0.177, 0.9973], ["Si", 0.5009, 0.5069, 0.0012], ["Si", 0.6747, 0.8419, 0.003], ["Si", 0.4994, 0.0053, 0.0014], ["Si", 0.6703, 0.3519, 0.9984], ["Si", 0.8388, 0.6765, 0.0], ["Si", 0.8316, 0.1745, 0.998], ["C", 0.1688, 0.6713, 0.0148], ["C", 0.3345, 0.0062, 0.0135], ["C", 0.1726, 0.1744, 0.0127], ["C", 0.3348, 0.505, 0.0148], ["C", 0.505, 0.8396, 0.0147], ["C", 0.5017, 0.341, 0.0141], ["C", 0.6705, 0.6732, 0.0146], ["C", 0.8383, 0.0112, 0.0144], ["C", 0.667, 0.1761, 0.0122], ["C", 0.8387, 0.5101, 0.014], ["C", 0.0045, 0.8409, 0.0143], ["C", 0.9999, 0.3389, 0.0116], ["Si", 0.1662, 0.6668, 0.0563], ["Si", 0.3333, 0.0015, 0.0557], ["Si", 0.1683, 0.1682, 0.0553], ["Si", 0.3332, 0.5001, 0.0563], ["Si", 0.5009, 0.8342, 0.0566], ["Si", 0.5, 0.3342, 0.0557], ["Si", 0.6674, 0.6673, 0.0564], ["Si", 0.8344, 0.0027, 0.0563], ["Si", 0.6671, 0.169, 0.0553], ["Si", 0.8343, 0.5018, 0.0556], ["Si", 0.0008, 0.8342, 0.0561], ["Si", 0.9995, 0.334, 0.0549], ["C", 0.1667, 0.5, 0.0698], ["C", 0.3333, 0.8333, 0.0698], ["C", 0.1667, 1.0, 0.0698], ["C", 0.3333, 0.3333, 0.0698], ["C", 0.5, 0.6667, 0.0698], ["C", 0.5, 0.1667, 0.0698], ["C", 0.6667, 0.5, 0.0698], ["C", 0.8333, 0.8333, 0.0698], ["C", 0.6667, 1.0, 0.0698], ["C", 0.8333, 0.3333, 0.0698], ["C", 0.0, 0.6667, 0.0698], ["C", 0.0, 0.1667, 0.0698], ["Si", 0.1667, 0.5, 0.1118], ["Si", 0.3333, 0.8333, 0.1118], ["Si", 0.1667, 1.0, 0.1118], ["Si", 0.3333, 0.3333, 0.1118], ["Si", 0.5, 0.6667, 0.1118], ["Si", 0.5, 0.1667, 0.1118], ["Si", 0.6667, 0.5, 0.1118], ["Si", 0.8333, 0.8333, 0.1118], ["Si", 0.6667, 1.0, 0.1118], ["Si", 0.8333, 0.3333, 0.1118], ["Si", 0.0, 0.6667, 0.1118], ["Si", 0.0, 0.1667, 0.1118], ["C", 0.1667, 0.6667, 0.1258], ["C", 0.3333, 0.0, 0.1258], ["C", 0.1667, 0.1667, 0.1258], ["C", 0.3333, 0.5, 0.1258], ["C", 0.5, 0.8333, 0.1258], ["C", 0.5, 0.3333, 0.1258], ["C", 0.6667, 0.6667, 0.1258], ["C", 0.8333, 0.0, 0.1258], ["C", 0.6667, 0.1667, 0.1258], ["C", 0.8333, 0.5, 0.1258], ["C", 0.0, 0.8333, 0.1258], ["C", 0.0, 0.3333, 0.1258], ["Si", 0.1667, 0.6667, 0.1678], ["Si", 0.3333, 0.0, 0.1678], ["Si", 0.1667, 0.1667, 0.1678], ["Si", 0.3333, 0.5, 0.1678], ["Si", 0.5, 0.8333, 0.1678], ["Si", 0.5, 0.3333, 0.1678], ["Si", 0.6667, 0.6667, 0.1678], ["Si", 0.8333, 0.0, 0.1678], ["Si", 0.6667, 0.1667, 0.1678], ["Si", 0.8333, 0.5, 0.1678], ["Si", 0.0, 0.8333, 0.1678], ["Si", 0.0, 0.3333, 0.1678], ["C", 1.0, 0.5, 0.1816], ["C", 0.1667, 0.8333, 0.1816], ["C", 0.0, 0.0, 0.1816], ["C", 0.1667, 0.3333, 0.1816], ["C", 0.3333, 0.6667, 0.1816], ["C", 0.3333, 0.1667, 0.1816], ["C", 0.5, 0.5, 0.1816], ["C", 0.6667, 0.8333, 0.1816], ["C", 0.5, 1.0, 0.1816], ["C", 0.6667, 0.3333, 0.1816], ["C", 0.8333, 0.6667, 0.1816], ["C", 0.8333, 0.1667, 0.1816], ["Si", 1.0, 0.5, 0.2237], ["Si", 0.1667, 0.8333, 0.2237], ["Si", 0.0, 0.0, 0.2237], ["Si", 0.1667, 0.3333, 0.2237], ["Si", 0.3333, 0.6667, 0.2237], ["Si", 0.3333, 0.1667, 0.2237], ["Si", 0.5, 0.5, 0.2237], ["Si", 0.6667, 0.8333, 0.2237], ["Si", 0.5, 1.0, 0.2237], ["Si", 0.6667, 0.3333, 0.2237], ["Si", 0.8333, 0.6667, 0.2237], ["Si", 0.8333, 0.1667, 0.2237], ["C", 0.1667, 0.6667, 0.2377], ["C", 0.3333, 0.0, 0.2377], ["C", 0.1667, 0.1667, 0.2377], ["C", 0.3333, 0.5, 0.2377], ["C", 0.5, 0.8333, 0.2377], ["C", 0.5, 0.3333, 0.2377], ["C", 0.6667, 0.6667, 0.2377], ["C", 0.8333, 0.0, 0.2377], ["C", 0.6667, 0.1667, 0.2377], ["C", 0.8333, 0.5, 0.2377], ["C", 0.0, 0.8333, 0.2377], ["C", 0.0, 0.3333, 0.2377], ["H", 0.1667, 0.6667, 0.2614], ["H", 0.3333, 0.0, 0.2614], ["H", 0.1667, 0.1667, 0.2614], ["H", 0.3333, 0.5, 0.2614], ["H", 0.5, 0.8333, 0.2614], ["H", 0.5, 0.3333, 0.2614], ["H", 0.6667, 0.6667, 0.2614], ["H", 0.8333, 0.0, 0.2614], ["H", 0.6667, 0.1667, 0.2614], ["H", 0.8333, 0.5, 0.2614], ["H", 0.0, 0.8333, 0.2614], ["H", 0.0, 0.3333, 0.2614], ["O", 0.1222, 0.9922, 0.8864], ["O", 0.7211, 0.4695, 0.853], ["O", 0.7511, 0.2875, 0.8958], ["Al", 0.6, 0.1124, 0.8875], ["O", 0.0801, 0.1644, 0.6995], ["O", 0.6065, 0.8386, 0.8082], ["O", 0.4287, 0.8829, 0.6946], ["O", 0.0419, 0.0134, 0.6492], ["O", 0.2958, 0.4397, 0.7408], ["Al", 0.4511, 0.6265, 0.9403], ["N", 0.203, 0.7613, 0.9113], ["O", 0.1852, 0.3557, 0.9635], ["Al", 0.0186, 0.2207, 0.839], ["Si", 0.1919, 0.1506, 0.6734], ["O", 0.8475, 0.8841, 0.9148], ["O", 0.6443, 0.8375, 0.646], ["O", 0.6529, 0.0565, 0.7789], ["N", 0.8407, 0.6988, 0.9614], ["Al", 0.4831, 0.8034, 0.6638], ["Si", 0.1596, 0.1631, 0.8809], ["O", 0.8637, 0.4915, 0.7095], ["Al", 0.5594, 0.0637, 0.7085], ["O", 0.6063, 0.6495, 0.919], ["O", 0.1406, 0.0206, 0.8025], ["O", 0.9449, 0.7606, 0.859], ["O", 0.1771, 0.6344, 0.721], ["O", 0.1725, 0.6182, 0.8584], ["Al", 0.3485, 0.9998, 0.6648], ["Al", 0.7747, 0.9798, 0.7856], ["Al", 0.2762, 0.2119, 0.8133], ["O", 0.4349, 0.3725, 0.799], ["O", 0.8002, 0.155, 0.9603], ["O", 0.9825, 0.1045, 0.8724], ["O", 0.9174, 0.7602, 0.6984], ["Al", 0.7131, 0.6684, 0.7739], ["Al", 0.8465, 0.2335, 0.9208], ["N", 0.5936, 0.0527, 0.8469], ["Al", 0.0028, 0.827, 0.665], ["O", 0.8441, 0.8592, 0.7789], ["O", 0.3003, 0.5889, 0.7993], ["Al", 0.1469, 0.5672, 0.8197], ["O", 0.0207, 0.3245, 0.9115], ["O", 0.3046, 0.5464, 0.9141], ["Al", 0.156, 0.8608, 0.7935], ["O", 0.6541, 0.3439, 0.6446], ["Al", 0.6258, 0.7947, 0.8977], ["Si", 0.9978, 0.3353, 0.6583], ["O", 0.6901, 0.3037, 0.8051], ["Al", 0.471, 0.5168, 0.6829], ["O", 0.3414, 0.6779, 0.966], ["Al", 0.2633, 0.9477, 0.8945], ["O", 0.1726, 0.8494, 0.6462], ["O", 0.7049, 0.0488, 0.9097], ["Al", 0.4735, 0.9779, 0.7683], ["Al", 0.1084, 0.7465, 0.8538], ["O", 0.7309, 0.0981, 0.7149], ["Al", 0.413, 0.2336, 0.9237], ["O", 0.1754, 0.8235, 0.964], ["Al", 0.7296, 0.4387, 0.891], ["Si", 0.8523, 0.8561, 0.9496], ["N", 0.8719, 0.1273, 0.8122], ["Al", 0.9168, 0.1867, 0.7218], ["O", 0.3348, 0.6719, 0.6439], ["O", 0.4365, 0.8069, 0.7543], ["O", 0.6323, 0.5045, 0.6933], ["Al", 0.347, 0.4495, 0.7782], ["O", 0.3609, 0.185, 0.9619], ["O", 0.5037, 0.8147, 0.9268], ["Al", 0.2928, 0.6693, 0.889], ["Al", 0.6397, 0.9789, 0.9457], ["O", 0.7166, 0.5788, 0.806], ["Al", 0.8536, 0.6198, 0.8309], ["O", 0.8629, 0.6954, 0.6435], ["O", 0.1993, 0.2413, 0.8469], ["O", 0.1764, 0.2852, 0.7909], ["O", 0.3185, 0.1455, 0.6445], ["O", 0.4735, 0.9688, 0.643], ["Al", 0.918, 0.9047, 0.8773], ["O", 0.4909, 0.9797, 0.9645], ["O", 0.1391, 0.3218, 0.6452], ["Al", 0.5907, 0.38, 0.818], ["O", 0.8551, 0.1917, 0.6453], ["Al", 0.6744, 0.5341, 0.9404], ["N", 0.4364, 0.0864, 0.9062], ["O", 0.4224, 0.1969, 0.8329], ["O", 0.6776, 0.3917, 0.9639], ["O", 0.493, 0.4958, 0.6449], ["O", 0.353, 0.9375, 0.7987], ["Al", 0.2431, 0.282, 0.7224], ["Al", 0.6043, 0.882, 0.8455], ["Al", 0.5396, 0.3267, 0.6738], ["O", 0.5011, 0.1526, 0.6852], ["O", 0.5748, 0.3947, 0.9128], ["O", 0.5283, 0.6178, 0.7709], ["O", 0.7363, 0.8558, 0.8647], ["Al", 0.3314, 0.8248, 0.9447], ["O", 0.7607, 0.6146, 0.7434], ["Al", 0.012, 0.481, 0.7209], ["O", 0.0053, 0.5273, 0.9625], ["Al", 0.4647, 0.7236, 0.7852], ["Si", 0.7993, 0.5987, 0.7103], ["O", 0.0368, 0.3822, 0.8208], ["Al", 0.1853, 0.3619, 0.9251], ["Al", 0.04, 0.002, 0.7667], ["O", 0.9889, 0.9967, 0.9646], ["O", 0.702, 0.8617, 0.9648], ["O", 0.1162, 0.8758, 0.7558], ["Al", 0.0053, 0.2697, 0.7828], ["O", 0.4611, 0.6678, 0.6945], ["N", 0.2616, 0.2584, 0.9086], ["Al", 0.2459, 0.0053, 0.7305], ["O", 0.9773, 0.3451, 0.7494], ["O", 0.5069, 0.5251, 0.9647], ["Al", 0.016, 0.6592, 0.9373], ["O", 0.4719, 0.7615, 0.8719], ["Al", 0.4186, 0.0331, 0.8342], ["Al", 0.7163, 0.1641, 0.8137], ["O", 0.8577, 0.5769, 0.9139], ["O", 0.2718, 0.9086, 0.856], ["O", 0.9382, 0.0972, 0.7563], ["N", 0.3506, 0.3091, 0.6882], ["O", 0.4292, 0.0489, 0.7382], ["O", 0.9927, 0.3415, 0.694], ["N", 0.0543, 0.6844, 0.8145], ["Al", 0.3593, 0.7163, 0.719], ["O", 0.2098, 0.0067, 0.6909], ["O", 0.2094, 0.1348, 0.7458], ["O", 0.0071, 0.4806, 0.6443]]}, "structure_after_r2scan": {"lattice_angstrom": [[9.228, 5.328, 0.0], [-9.228, 5.328, 0.0], [0.0, 0.0, 45.031]], "sites_fractional": [["Si", 0.9975, 0.4953, 0.6081], ["Si", 0.1654, 0.8293, 0.6081], ["Si", 0.0047, 0.9995, 0.6102], ["Si", 0.163, 0.3316, 0.6078], ["Si", 0.3304, 0.663, 0.608], ["Si", 0.3316, 0.1619, 0.6072], ["Si", 0.4966, 0.4967, 0.609], ["Si", 0.6614, 0.8288, 0.6102], ["Si", 0.4964, 0.9915, 0.6071], ["Si", 0.662, 0.3309, 0.6094], ["Si", 0.8341, 0.667, 0.6083], ["Si", 0.8317, 0.1647, 0.6084], ["C", 0.1633, 0.6633, 0.5947], ["C", 0.3316, 0.9964, 0.5939], ["C", 0.1661, 0.1656, 0.5954], ["C", 0.3301, 0.4963, 0.5946], ["C", 0.4986, 0.8288, 0.5933], ["C", 0.4964, 0.33, 0.5945], ["C", 0.6648, 0.6642, 0.5954], ["C", 0.8342, 0.9967, 0.5971], ["C", 0.6642, 0.1631, 0.5954], ["C", 0.8313, 0.4973, 0.5953], ["C", 0.0021, 0.835, 0.5945], ["C", 0.9976, 0.3301, 0.5933], ["Si", 0.1658, 0.6661, 0.5527], ["Si", 0.333, 0.9991, 0.5523], ["Si", 0.1663, 0.1664, 0.5527], ["Si", 0.3327, 0.4993, 0.5528], ["Si", 0.5, 0.8322, 0.5523], ["Si", 0.4993, 0.3328, 0.5527], ["Si", 0.6659, 0.6662, 0.5533], ["Si", 0.8336, 0.9988, 0.5536], ["Si", 0.6664, 0.1661, 0.553], ["Si", 0.8328, 0.4993, 0.5531], ["Si", 0.0005, 0.8341, 0.5527], ["Si", 0.9996, 0.333, 0.5522], ["C", 0.1667, 0.5, 0.5388], ["C", 0.3333, 0.8333, 0.5388], ["C", 0.1667, 1.0, 0.5388], ["C", 0.3333, 0.3333, 0.5388], ["C", 0.5, 0.6667, 0.5388], ["C", 0.5, 0.1667, 0.5388], ["C", 0.6667, 0.5, 0.5388], ["C", 0.8333, 0.8333, 0.5388], ["C", 0.6667, 1.0, 0.5388], ["C", 0.8333, 0.3333, 0.5388], ["C", 0.0, 0.6667, 0.5388], ["C", 0.0, 0.1667, 0.5388], ["Si", 0.1667, 0.5, 0.4967], ["Si", 0.3333, 0.8333, 0.4967], ["Si", 0.1667, 1.0, 0.4967], ["Si", 0.3333, 0.3333, 0.4967], ["Si", 0.5, 0.6667, 0.4967], ["Si", 0.5, 0.1667, 0.4967], ["Si", 0.6667, 0.5, 0.4967], ["Si", 0.8333, 0.8333, 0.4967], ["Si", 0.6667, 1.0, 0.4967], ["Si", 0.8333, 0.3333, 0.4967], ["Si", 0.0, 0.6667, 0.4967], ["Si", 0.0, 0.1667, 0.4967], ["C", 0.1667, 0.6667, 0.4827], ["C", 0.3333, 0.0, 0.4827], ["C", 0.1667, 0.1667, 0.4827], ["C", 0.3333, 0.5, 0.4827], ["C", 0.5, 0.8333, 0.4827], ["C", 0.5, 0.3333, 0.4827], ["C", 0.6667, 0.6667, 0.4827], ["C", 0.8333, 0.0, 0.4827], ["C", 0.6667, 0.1667, 0.4827], ["C", 0.8333, 0.5, 0.4827], ["C", 0.0, 0.8333, 0.4827], ["C", 0.0, 0.3333, 0.4827], ["Si", 0.1667, 0.6667, 0.4408], ["Si", 0.3333, 0.0, 0.4408], ["Si", 0.1667, 0.1667, 0.4408], ["Si", 0.3333, 0.5, 0.4408], ["Si", 0.5, 0.8333, 0.4408], ["Si", 0.5, 0.3333, 0.4408], ["Si", 0.6667, 0.6667, 0.4408], ["Si", 0.8333, 0.0, 0.4408], ["Si", 0.6667, 0.1667, 0.4408], ["Si", 0.8333, 0.5, 0.4408], ["Si", 0.0, 0.8333, 0.4408], ["Si", 0.0, 0.3333, 0.4408], ["C", 1.0, 0.5, 0.427], ["C", 0.1667, 0.8333, 0.427], ["C", 0.0, 0.0, 0.427], ["C", 0.1667, 0.3333, 0.427], ["C", 0.3333, 0.6667, 0.427], ["C", 0.3333, 0.1667, 0.427], ["C", 0.5, 0.5, 0.427], ["C", 0.6667, 0.8333, 0.427], ["C", 0.5, 1.0, 0.427], ["C", 0.6667, 0.3333, 0.427], ["C", 0.8333, 0.6667, 0.427], ["C", 0.8333, 0.1667, 0.427], ["Si", 1.0, 0.5, 0.3849], ["Si", 0.1667, 0.8333, 0.3849], ["Si", 0.0, 0.0, 0.3849], ["Si", 0.1667, 0.3333, 0.3849], ["Si", 0.3333, 0.6667, 0.3849], ["Si", 0.3333, 0.1667, 0.3849], ["Si", 0.5, 0.5, 0.3849], ["Si", 0.6667, 0.8333, 0.3849], ["Si", 0.5, 1.0, 0.3849], ["Si", 0.6667, 0.3333, 0.3849], ["Si", 0.8333, 0.6667, 0.3849], ["Si", 0.8333, 0.1667, 0.3849], ["C", 0.1667, 0.6667, 0.3709], ["C", 0.3333, 0.0, 0.3709], ["C", 0.1667, 0.1667, 0.3709], ["C", 0.3333, 0.5, 0.3709], ["C", 0.5, 0.8333, 0.3709], ["C", 0.5, 0.3333, 0.3709], ["C", 0.6667, 0.6667, 0.3709], ["C", 0.8333, 0.0, 0.3709], ["C", 0.6667, 0.1667, 0.3709], ["C", 0.8333, 0.5, 0.3709], ["C", 0.0, 0.8333, 0.3709], ["C", 0.0, 0.3333, 0.3709], ["H", 0.1667, 0.6667, 0.3471], ["H", 0.3333, 0.0, 0.3471], ["H", 0.1667, 0.1667, 0.3471], ["H", 0.3333, 0.5, 0.3471], ["H", 0.5, 0.8333, 0.3471], ["H", 0.5, 0.3333, 0.3471], ["H", 0.6667, 0.6667, 0.3471], ["H", 0.8333, 0.0, 0.3471], ["H", 0.6667, 0.1667, 0.3471], ["H", 0.8333, 0.5, 0.3471], ["H", 0.0, 0.8333, 0.3471], ["H", 0.0, 0.3333, 0.3471], ["Si", 0.0006, 0.5039, 0.9985], ["Si", 0.1674, 0.8326, 0.0005], ["Si", 0.0035, 0.0034, 0.0008], ["Si", 0.1686, 0.335, 0.9987], ["Si", 0.3319, 0.6646, 0.0026], ["Si", 0.3394, 0.1709, 0.9974], ["Si", 0.4985, 0.5008, 0.0016], ["Si", 0.6722, 0.8356, 0.0032], ["Si", 0.4971, 0.9994, 0.0011], ["Si", 0.668, 0.3454, 0.9986], ["Si", 0.8366, 0.6697, 0.0001], ["Si", 0.829, 0.168, 0.9979], ["C", 0.1669, 0.6669, 0.0148], ["C", 0.3329, 0.0013, 0.0134], ["C", 0.1702, 0.1689, 0.0126], ["C", 0.3323, 0.4997, 0.0149], ["C", 0.503, 0.8344, 0.0146], ["C", 0.4998, 0.3356, 0.0142], ["C", 0.6685, 0.6678, 0.0146], ["C", 0.8362, 0.0059, 0.0141], ["C", 0.6649, 0.1707, 0.012], ["C", 0.8367, 0.5044, 0.0141], ["C", 0.0026, 0.836, 0.0141], ["C", 0.9982, 0.3335, 0.0115], ["Si", 0.1659, 0.6661, 0.0562], ["Si", 0.333, 0.0005, 0.0556], ["Si", 0.1678, 0.167, 0.0552], ["Si", 0.3326, 0.4991, 0.0563], ["Si", 0.5006, 0.8333, 0.0565], ["Si", 0.4996, 0.3332, 0.0557], ["Si", 0.6671, 0.6663, 0.0564], ["Si", 0.8343, 0.002, 0.0561], ["Si", 0.6665, 0.168, 0.0551], ["Si", 0.834, 0.5009, 0.0557], ["Si", 0.0007, 0.8334, 0.056], ["Si", 0.999, 0.3329, 0.0548], ["C", 0.1667, 0.5, 0.0698], ["C", 0.3333, 0.8333, 0.0698], ["C", 0.1667, 1.0, 0.0698], ["C", 0.3333, 0.3333, 0.0698], ["C", 0.5, 0.6667, 0.0698], ["C", 0.5, 0.1667, 0.0698], ["C", 0.6667, 0.5, 0.0698], ["C", 0.8333, 0.8333, 0.0698], ["C", 0.6667, 1.0, 0.0698], ["C", 0.8333, 0.3333, 0.0698], ["C", 0.0, 0.6667, 0.0698], ["C", 0.0, 0.1667, 0.0698], ["Si", 0.1667, 0.5, 0.1118], ["Si", 0.3333, 0.8333, 0.1118], ["Si", 0.1667, 1.0, 0.1118], ["Si", 0.3333, 0.3333, 0.1118], ["Si", 0.5, 0.6667, 0.1118], ["Si", 0.5, 0.1667, 0.1118], ["Si", 0.6667, 0.5, 0.1118], ["Si", 0.8333, 0.8333, 0.1118], ["Si", 0.6667, 1.0, 0.1118], ["Si", 0.8333, 0.3333, 0.1118], ["Si", 0.0, 0.6667, 0.1118], ["Si", 0.0, 0.1667, 0.1118], ["C", 0.1667, 0.6667, 0.1258], ["C", 0.3333, 0.0, 0.1258], ["C", 0.1667, 0.1667, 0.1258], ["C", 0.3333, 0.5, 0.1258], ["C", 0.5, 0.8333, 0.1258], ["C", 0.5, 0.3333, 0.1258], ["C", 0.6667, 0.6667, 0.1258], ["C", 0.8333, 0.0, 0.1258], ["C", 0.6667, 0.1667, 0.1258], ["C", 0.8333, 0.5, 0.1258], ["C", 0.0, 0.8333, 0.1258], ["C", 0.0, 0.3333, 0.1258], ["Si", 0.1667, 0.6667, 0.1678], ["Si", 0.3333, 0.0, 0.1678], ["Si", 0.1667, 0.1667, 0.1678], ["Si", 0.3333, 0.5, 0.1678], ["Si", 0.5, 0.8333, 0.1678], ["Si", 0.5, 0.3333, 0.1678], ["Si", 0.6667, 0.6667, 0.1678], ["Si", 0.8333, 0.0, 0.1678], ["Si", 0.6667, 0.1667, 0.1678], ["Si", 0.8333, 0.5, 0.1678], ["Si", 0.0, 0.8333, 0.1678], ["Si", 0.0, 0.3333, 0.1678], ["C", 1.0, 0.5, 0.1816], ["C", 0.1667, 0.8333, 0.1816], ["C", 0.0, 0.0, 0.1816], ["C", 0.1667, 0.3333, 0.1816], ["C", 0.3333, 0.6667, 0.1816], ["C", 0.3333, 0.1667, 0.1816], ["C", 0.5, 0.5, 0.1816], ["C", 0.6667, 0.8333, 0.1816], ["C", 0.5, 1.0, 0.1816], ["C", 0.6667, 0.3333, 0.1816], ["C", 0.8333, 0.6667, 0.1816], ["C", 0.8333, 0.1667, 0.1816], ["Si", 1.0, 0.5, 0.2237], ["Si", 0.1667, 0.8333, 0.2237], ["Si", 0.0, 0.0, 0.2237], ["Si", 0.1667, 0.3333, 0.2237], ["Si", 0.3333, 0.6667, 0.2237], ["Si", 0.3333, 0.1667, 0.2237], ["Si", 0.5, 0.5, 0.2237], ["Si", 0.6667, 0.8333, 0.2237], ["Si", 0.5, 1.0, 0.2237], ["Si", 0.6667, 0.3333, 0.2237], ["Si", 0.8333, 0.6667, 0.2237], ["Si", 0.8333, 0.1667, 0.2237], ["C", 0.1667, 0.6667, 0.2377], ["C", 0.3333, 0.0, 0.2377], ["C", 0.1667, 0.1667, 0.2377], ["C", 0.3333, 0.5, 0.2377], ["C", 0.5, 0.8333, 0.2377], ["C", 0.5, 0.3333, 0.2377], ["C", 0.6667, 0.6667, 0.2377], ["C", 0.8333, 0.0, 0.2377], ["C", 0.6667, 0.1667, 0.2377], ["C", 0.8333, 0.5, 0.2377], ["C", 0.0, 0.8333, 0.2377], ["C", 0.0, 0.3333, 0.2377], ["H", 0.1667, 0.6667, 0.2614], ["H", 0.3333, 0.0, 0.2614], ["H", 0.1667, 0.1667, 0.2614], ["H", 0.3333, 0.5, 0.2614], ["H", 0.5, 0.8333, 0.2614], ["H", 0.5, 0.3333, 0.2614], ["H", 0.6667, 0.6667, 0.2614], ["H", 0.8333, 0.0, 0.2614], ["H", 0.6667, 0.1667, 0.2614], ["H", 0.8333, 0.5, 0.2614], ["H", 0.0, 0.8333, 0.2614], ["H", 0.0, 0.3333, 0.2614], ["O", 0.1095, 0.9658, 0.8866], ["O", 0.7099, 0.4433, 0.853], ["O", 0.7426, 0.2679, 0.8958], ["Al", 0.5919, 0.0919, 0.8873], ["O", 0.0728, 0.1457, 0.6997], ["O", 0.593, 0.8114, 0.8085], ["O", 0.4229, 0.8631, 0.6946], ["O", 0.0401, 0.005, 0.6493], ["O", 0.282, 0.4127, 0.7421], ["Al", 0.4411, 0.6094, 0.9407], ["N", 0.1926, 0.7409, 0.9116], ["O", 0.1822, 0.3445, 0.9635], ["Al", 0.0085, 0.1933, 0.8383], ["Si", 0.1858, 0.1351, 0.6732], ["O", 0.8391, 0.8642, 0.9147], ["O", 0.6412, 0.8291, 0.6459], ["O", 0.6426, 0.0291, 0.7786], ["N", 0.838, 0.6877, 0.9611], ["Al", 0.4796, 0.7879, 0.6639], ["Si", 0.1467, 0.1366, 0.8812], ["O", 0.8551, 0.4691, 0.7102], ["Al", 0.5531, 0.0433, 0.7086], ["O", 0.5954, 0.6289, 0.9189], ["O", 0.1297, 0.9923, 0.8023], ["O", 0.9321, 0.7354, 0.8583], ["O", 0.1687, 0.6115, 0.721], ["O", 0.1583, 0.5921, 0.859], ["Al", 0.3427, 0.9869, 0.6643], ["Al", 0.7629, 0.9522, 0.7853], ["Al", 0.265, 0.1826, 0.8136], ["O", 0.4226, 0.3424, 0.799], ["O", 0.794, 0.1424, 0.9601], ["O", 0.9704, 0.0774, 0.8718], ["O", 0.9147, 0.7393, 0.6983], ["Al", 0.7008, 0.6412, 0.774], ["Al", 0.8392, 0.2145, 0.9206], ["N", 0.5839, 0.0275, 0.847], ["Al", 0.0011, 0.8155, 0.6651], ["O", 0.8324, 0.8322, 0.7789], ["O", 0.287, 0.5606, 0.8], ["Al", 0.133, 0.5387, 0.8204], ["O", 0.0128, 0.299, 0.9107], ["O", 0.2954, 0.5259, 0.9144], ["Al", 0.1444, 0.8324, 0.7934], ["O", 0.6457, 0.3286, 0.6446], ["Al", 0.6142, 0.7735, 0.898], ["Si", 0.9929, 0.3273, 0.658], ["O", 0.6783, 0.275, 0.8047], ["Al", 0.4644, 0.4978, 0.6825], ["O", 0.3348, 0.6664, 0.966], ["Al", 0.2529, 0.925, 0.8945], ["O", 0.1683, 0.8391, 0.6457], ["O", 0.6983, 0.0302, 0.9096], ["Al", 0.4629, 0.9499, 0.7684], ["Al", 0.0955, 0.7206, 0.8539], ["O", 0.7244, 0.0751, 0.7142], ["Al", 0.4039, 0.2136, 0.9237], ["O", 0.1716, 0.8165, 0.9639], ["Al", 0.7201, 0.4189, 0.8913], ["Si", 0.8482, 0.8442, 0.9496], ["N", 0.8612, 0.0995, 0.8117], ["Al", 0.911, 0.1634, 0.7209], ["O", 0.3309, 0.6645, 0.6436], ["O", 0.4262, 0.7792, 0.7543], ["O", 0.6271, 0.486, 0.6926], ["Al", 0.334, 0.4207, 0.7791], ["O", 0.3581, 0.1746, 0.9621], ["O", 0.4969, 0.7981, 0.9268], ["Al", 0.2794, 0.6459, 0.8895], ["Al", 0.633, 0.9635, 0.9457], ["O", 0.7064, 0.5485, 0.8052], ["Al", 0.842, 0.5916, 0.8306], ["O", 0.8592, 0.6912, 0.6433], ["O", 0.1888, 0.2126, 0.8471], ["O", 0.1629, 0.2554, 0.7917], ["O", 0.3166, 0.1353, 0.6446], ["O", 0.4696, 0.9614, 0.643], ["Al", 0.9051, 0.8779, 0.8772], ["O", 0.4862, 0.9678, 0.9643], ["O", 0.1348, 0.3161, 0.645], ["Al", 0.579, 0.3507, 0.8179], ["O", 0.8505, 0.1852, 0.6448], ["Al", 0.6666, 0.5192, 0.9404], ["N", 0.4267, 0.0657, 0.9056], ["O", 0.4118, 0.1684, 0.8328], ["O", 0.6741, 0.382, 0.964], ["O", 0.4862, 0.4867, 0.6446], ["O", 0.3417, 0.9088, 0.7987], ["Al", 0.2356, 0.2597, 0.7229], ["Al", 0.5913, 0.855, 0.8458], ["Al", 0.5336, 0.3075, 0.6742], ["O", 0.4935, 0.1349, 0.6862], ["O", 0.5659, 0.3754, 0.9131], ["O", 0.5157, 0.5887, 0.7719], ["O", 0.7231, 0.8291, 0.8649], ["Al", 0.3241, 0.8117, 0.9449], ["O", 0.749, 0.5949, 0.7426], ["Al", 0.0032, 0.4576, 0.7214], ["O", 0.0011, 0.5176, 0.9626], ["Al", 0.4512, 0.6945, 0.7855], ["Si", 0.7932, 0.5785, 0.71], ["O", 0.024, 0.3542, 0.8213], ["Al", 0.1774, 0.3408, 0.9252], ["Al", 0.03, 0.9762, 0.7667], ["O", 0.9843, 0.9867, 0.9642], ["O", 0.6988, 0.8507, 0.9647], ["O", 0.106, 0.8496, 0.7556], ["Al", 0.9932, 0.2402, 0.7822], ["O", 0.4528, 0.6473, 0.6943], ["N", 0.2495, 0.2338, 0.9086], ["Al", 0.2362, 0.9796, 0.7305], ["O", 0.9679, 0.319, 0.7491], ["O", 0.5021, 0.5149, 0.9652], ["Al", 0.0057, 0.6461, 0.9376], ["O", 0.4586, 0.7382, 0.8722], ["Al", 0.4074, 0.005, 0.8343], ["Al", 0.7066, 0.1372, 0.8135], ["O", 0.8483, 0.5602, 0.9138], ["O", 0.2594, 0.8824, 0.856], ["O", 0.929, 0.0708, 0.7558], ["N", 0.3435, 0.2921, 0.6883], ["O", 0.4186, 0.0214, 0.7384], ["O", 0.9864, 0.3241, 0.6937], ["N", 0.042, 0.6564, 0.8146], ["Al", 0.351, 0.6956, 0.7186], ["O", 0.2012, 0.9877, 0.6906], ["O", 0.201, 0.1096, 0.7456], ["O", 0.0025, 0.4737, 0.6445]]}, "definitions": "The barrier for holes is the channel's valence edge less the insulator's, and that for electrons is the insulator's conduction edge less the channel's. By our own rule, the glass's valence edge passes over one filled level for every 20 anions, which in oxides usually puts it 0.2 to 0.7 eV under the highest, and with nitrogen can put it further. Its conduction edge passes over up to as many empty levels that are spread over fewer than ten atoms.", "notes_on_the_results": {"known_limit": "Against 12 measured cases on GaN and SiC, ten of this method's conduction edges were within about 0.8 eV, as often high as low. MgO's was about 3 eV too low, and that of an oxide of Al and Ti 1.5 eV too high. So a change in the barrier for electrons between insulators was no better than predicting none. "}, "run_times": ["r²SCAN and HSE06 on the channel's crystal (8 atoms): 8 s on 16 vCPUs (Intel Xeon).", "melt, quench and vibrations of the glass with PET-MAD, 6 runs (124 atoms): 2,139 to 3,249 s each on 4 vCPUs (AMD EPYC).", "r²SCAN relaxation of the glass in the DFT code, 6 runs (124 atoms): 115 to 525 s each on 16 vCPUs (AMD EPYC, Intel Xeon).", "levels of the glass in the DFT code, once with HSE06 and twice with dielectric-dependent PBE0, 6 runs (124 atoms): 134 to 297 s each on 16 vCPUs (AMD EPYC).", "melt and quench of the insulator on the channel with PET-MAD, 10 runs (296 atoms): 666 to 1,850 s each on 16 vCPUs (AMD EPYC, Intel Xeon).", "r²SCAN relaxation of the stack in the DFT code, 10 runs (392 atoms): 153 to 398 s each on 16 vCPUs (AMD EPYC, Intel Xeon)."]}